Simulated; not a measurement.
{"formula": "AgCuIn2Sn2S8", "space_group": "Imm2", "property": "band gap", "method": {"name": "HSE06, without phonons or spin–orbit coupling, but for the values that name the coupling", "program": "dft", "known_error": "In our tests on 80 compounds of Cu or Ag, HSE06 missed the measured gap by 0.35 eV on average, and was usually too narrow."}, "notes": ["HSE06's band edges were sought on its k-mesh, at points where the ground state's bands lie at or near their edges, and where its own levels pointed to a narrower gap. So a place that symmetry doesn't fix is usually taken from those bands, and is only rough.", "The change that spin–orbit coupling makes to the gap is from HSE06 made self-consistent with it.", "Coordinates of k are in the reciprocal axes of the conventional cell."], "structure": {"cell": {"a": 7.56, "b": 7.547, "c": 10.67}, "sites": [["Ag", "2a", 0, 0, 0], ["Cu", "2b", 0, 0.5, 0.2332], ["In", "4d", 0, 0.2488, 0.6172], ["Sn", "4c", 0.25, 0, 0.3679], ["S", "4c", 0.2437, 0, 0.6101], ["S", "4c", 0.267, 0, 0.1305], ["S", "4d", 0, 0.2427, 0.3669], ["S", "4d", 0, 0.2672, 0.8636]], "relaxed_in": "r²SCAN", "starting_structure": "a calculated one from the Materials Project"}, "values": {"band_gap_eV": 1.38, "gap_type": "indirect", "valence_top_at": "near k = (0, 0.46, 0.02)", "conduction_bottom_at": "Γ", "least_direct_gap_eV": 1.52, "least_direct_gap_at": "Γ", "band_gap_with_spin_orbit_eV": 1.38, "least_direct_gap_with_spin_orbit_eV": 1.51}, "ground_state": {"method": "r²SCAN", "program": "dft", "energy_above_hull_meV_per_atom": 9, "band_gap_eV": 0.76, "band_gap_with_spin_orbit_eV": 0.75, "magnetic_order": "none"}, "run_times": {"this_property": ["HSE06 single point with band energies, 2 runs (14 atoms): 31 s (16 k-points, bands at 1 k-point) and 53 s (48 k-points, bands at 6 k-points) on 16 vCPUs (AMD EPYC).", "HSE06+SOC single point with band energies (14 atoms, 16 k-points, bands at 1 k-point): 4.3 min on 16 vCPUs (AMD EPYC).", "Together these used 91 vCPU-minutes."]}}